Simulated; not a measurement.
{"formula": "Y4NiSe2S", "space_group": "P2/m", "property": "magnetic moments under pressure", "method": {"name": "r²SCAN, from cells of slightly less and more volume with the shape and atoms relaxed, at 0 K", "program": "dft", "known_error": "In our tests of r²SCAN on three strongly magnetic metals, the net moment's fall with pressure was within 12% of the measured one in two of them, but three times too small in YFe₂, and in 29 crystals whose d ln m/d ln V was 1 or more, another meta-GGA found no magnetic order in half, and typically differed by a factor of two in the rest."}, "caution": "The crystal's structure or ground state is in some doubt; see the notes after the results.", "structure": {"cell": {"a": 7.027, "b": 3.914, "c": 7.078, "beta": 108.77}, "sites": [["Y", "2m", 0.2485, 0, 0.7695], ["Y", "2n", 0.2309, 0.5, 0.2238], ["Ni", "1a", 0, 0, 0], ["Se", "1f", 0, 0.5, 0.5], ["Se", "1g", 0.5, 0, 0.5], ["S", "1e", 0.5, 0.5, 0]], "relaxed_in": "r²SCAN", "starting_structure": "a calculated one from the Alexandria database"}, "values": {"log_moment_slope_with_log_volume": 2.69, "hydrostatic_bulk_modulus_GPa": 75.1}, "ground_state": {"method": "r²SCAN", "program": "dft", "energy_above_hull_meV_per_atom": 38, "magnetic_order": "antiferromagnetic", "kind_of_order_is_decided_in_this_method": false}, "notes_on_the_results": {"notes": ["With 2% less and more volume (steps of 0.02 in ln V), and the shape and atoms relaxed, in the same magnetic order, the pressure changes by +1.57 and −1.44 GPa, which is a bulk modulus of 75.1 GPa. Each 1% of volume changes a by 0.36%, b by 0.32% and c by 0.33%, and the angles too.", "The integral of the spin density's size, which is 0.11 μB per atom, changes by −5.49% when squeezed and by +5.26% when stretched, so d ln m/d ln V is 2.69.", "The remaining notes are on the crystal's structure and ground state.", "The magnetic order is undecided, since the lowest states are too close to rank with confidence. Only some starts reach its moments, and DFT often gives such a metal moments that the real one lacks, so this one's may not be real."]}, "run_times": {"this_property": ["r²SCAN relaxation in a fixed cell, 7 runs (16 atoms, 240 k-points, spin-polarised): from 24 s (1 step) to 74 s (2 steps) on 16 vCPUs, summing to 5.7 min."]}}